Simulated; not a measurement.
{"series": "XPS lines: A vacancy of O (4-fold in the interior), in a stack of monoclinic HfO₂(010) between TiN(001) electrodes with 3.7 more O per nm², by its depth", "what_changes": "its depth. The atom with the hole differs too, as each member says", "about": "These values are gathered from the members' own records, and the series may have further members that aren't given here. A pair of members is compared in the methods that have both. The methods disagree on it if two put it in opposite orders, each by more than any stated margin, and it's otherwise too close to tell if one is within that margin. Signs are counted likewise. A percentage is null where the mean size is within the margin. Agreement between methods doesn't show that they're right.", "quantities": [{"quantity": "the change that the defect makes in an atom's Hf 4f binding energy, in eV", "methods_and_checks": ["XPS binding energies by ΔSCF in VASP 6.6.1, with plane waves to 420 eV and PAW potentials, in the meta-GGA r²SCAN, the meta-GGA LAK and the GGA PBEsol, each self-consistent. A binding energy is the total energy with one core electron taken from one atom, less the ground state's, with the atoms held. The valence electrons relax about the hole. The hole is spherical and has no spin, and the other core electrons are frozen, so there are no multiplets, spin–orbit splittings, satellites or widths. The structures were relaxed beforehand in our DFT code's r²SCAN. The runs have the one k-point (¼, ¼, 0), 0.2 eV of Gaussian smearing and no spin. The electron goes to the Fermi level, so the cell stays neutral. The hole's periodic images are removed by this study's own model of a Gaussian charge between grounded plates, with the oxide's calculated optical permittivity. The metal's electrons screen the hole, partly on its own atom, whose gain is counted in the bands within about 1 eV of the Fermi level. Holes are made only in the metal and within about 5.5 Å of it, since in so small a cell a further one and its images can pull the oxide's conduction band down to the Fermi level. The defect has the lowest form that a search found near its site, from starts that were built by rule or proposed by learned potentials. It's named as it was built, and its bonds show what it became. Only a few of the added and near atoms have a hole. Most near ones were picked for a bond to an added atom or for the largest change of their potential in our DFT code, so they aren't typical. The Fermi level sets its charge. Its own images are removed by that model too, with the static permittivity and a charge that is fitted to the far atoms' levels. Each binding energy is calculated as a difference from the same line in a gas. A shift uses no measured value. Against measurements, this study's HSE06 values (r²SCAN's at metals) were off on average by 0.32 eV (28.4%) in 55 shifts of atoms at interfaces or defects (with the right sign in 50 of the 51 of 0.3 eV or more), 0.33 eV (12.1%) in 16 shifts between layers (with the right sign in 16 of the 16 of 0.3 eV or more) and 0.42 eV (42% of a typical shift of 1 eV) in 38 lines counted from another element's or from a metal's Fermi level. Our marks are 25% with nine right signs in ten for each of the first two groups, and 0.5 eV for the third. By those, the first misses. Without GeO₂'s values, whose miss led us to change Ge's PAW file, the first group was 0.29 eV (26.6%) off, and the first misses. 49 more measured values have no calculated one. A measured peak's assignment to a bonding is itself often inferred, and some were measured on another shell, as Ga's and Ge's 3d. As a test of the frozen core, HSE06's shifts between gas molecules were set against all-electron ΔSCF in PySCF: Hf 4f was, on average over 3 shifts, 0.29 eV (21%) too large. Each value is one atom's, in one small model, and atoms of one bonding differ by a few tenths of an eV in a glass. The core is frozen but for the hole."], "members": [{"member": "a vacancy of O (built at O126), 2.0 Å into the monoclinic HfO₂(010) from the electrode's outer plane at interface 1: Hf131, 2.3 Å from the defect's centre, with bonds to five O", "note": "In r²SCAN, LAK and PBEsol the hole on Hf131 with the defect takes much of an electron from the metal, so its line is a well-screened state's, up to about 1 eV under the poorly screened one.", "r²SCAN": -0.05, "LAK": -0.11, "PBEsol": 0.0}, {"member": "a vacancy of O (built at O293), 2.0 Å into the monoclinic HfO₂(010) from the electrode's outer plane at interface 2: Hf273, 2.0 Å from the defect's centre, with bonds to five O", "note": "With the defect, the defect has rebonded, and left the site at which it was built; O263 lies 2.6 Å from its own site in the clean stack; O263 has moved onto the site of O293; 13 bonds beyond the defect's own atoms have formed or broken, so the changes include a rearrangement of the stack. In LAK the hole on Hf273 with the defect takes much of an electron from the metal, so its line is a well-screened state's, up to about 1 eV under the poorly screened one. In r²SCAN, LAK and PBEsol the hole on Hf273 in the clean stack takes much of an electron from the metal, so its line is a well-screened state's, up to about 1 eV under the poorly screened one.", "r²SCAN": -0.23, "LAK": -0.23, "PBEsol": -0.22}], "agreement": {"margin": 0.1, "all methods": {"on_each_member's_sign": {"agree": 1, "disagree": 0, "too_close_to_tell": 1}, "on_each_pair's_order": {"agree": 1, "disagree": 0}}, "LAK against r²SCAN": {"on_each_member's_sign": {"agree": 1, "disagree": 0, "too_close_to_tell": 1}, "on_each_pair's_order": {"agree": 1, "disagree": 0}, "mean_difference": -0.03, "mean_absolute_difference_as_percent_of_the_mean_size": 21.4, "mean_absolute_difference_in_changes_between_members_as_percent_of_their_mean_size": 33.3}, "PBEsol against r²SCAN": {"on_each_member's_sign": {"agree": 1, "disagree": 0, "too_close_to_tell": 1}, "on_each_pair's_order": {"agree": 1, "disagree": 0}, "mean_difference": 0.03, "mean_absolute_difference_as_percent_of_the_mean_size": 21.4, "mean_absolute_difference_in_changes_between_members_as_percent_of_their_mean_size": 22.2}}}, {"quantity": "the change that the defect makes in an atom's O 1s binding energy, in eV", "methods_and_checks": ["XPS binding energies by ΔSCF in VASP 6.6.1, with plane waves to 420 eV and PAW potentials, in the meta-GGA r²SCAN, the meta-GGA LAK and the GGA PBEsol, each self-consistent. A binding energy is the total energy with one core electron taken from one atom, less the ground state's, with the atoms held. The valence electrons relax about the hole. The hole is spherical and has no spin, and the other core electrons are frozen, so there are no multiplets, spin–orbit splittings, satellites or widths. The structures were relaxed beforehand in our DFT code's r²SCAN. The runs have the one k-point (¼, ¼, 0), 0.2 eV of Gaussian smearing and no spin. The electron goes to the Fermi level, so the cell stays neutral. The hole's periodic images are removed by this study's own model of a Gaussian charge between grounded plates, with the oxide's calculated optical permittivity. The metal's electrons screen the hole, partly on its own atom, whose gain is counted in the bands within about 1 eV of the Fermi level. Holes are made only in the metal and within about 5.5 Å of it, since in so small a cell a further one and its images can pull the oxide's conduction band down to the Fermi level. The defect has the lowest form that a search found near its site, from starts that were built by rule or proposed by learned potentials. It's named as it was built, and its bonds show what it became. Only a few of the added and near atoms have a hole. Most near ones were picked for a bond to an added atom or for the largest change of their potential in our DFT code, so they aren't typical. The Fermi level sets its charge. Its own images are removed by that model too, with the static permittivity and a charge that is fitted to the far atoms' levels. Each binding energy is calculated as a difference from the same line in a gas, and put on an absolute scale by the measured O 1s at 539.9 eV in H₂O (as given in Huang, J. Chem. Theory Comput., 20, 7990, 2024). A shift uses no measured value. Against measurements, this study's HSE06 values (r²SCAN's at metals) were off on average by 0.32 eV (28.4%) in 55 shifts of atoms at interfaces or defects (with the right sign in 50 of the 51 of 0.3 eV or more), 0.33 eV (12.1%) in 16 shifts between layers (with the right sign in 16 of the 16 of 0.3 eV or more) and 0.42 eV (42% of a typical shift of 1 eV) in 38 lines counted from another element's or from a metal's Fermi level. Our marks are 25% with nine right signs in ten for each of the first two groups, and 0.5 eV for the third. By those, the first misses. Without GeO₂'s values, whose miss led us to change Ge's PAW file, the first group was 0.29 eV (26.6%) off, and the first misses. 49 more measured values have no calculated one. A measured peak's assignment to a bonding is itself often inferred, and some were measured on another shell, as Ga's and Ge's 3d. Of the shifts in the first two groups, O's 12 were 0.50 eV (32.1%) off. As a test of the frozen core, HSE06's shifts between gas molecules were set against all-electron ΔSCF in PySCF: O 1s was, on average over 15 shifts, 0.02 eV (1%) off. Each value is one atom's, in one small model, and atoms of one bonding differ by a few tenths of an eV in a glass. The core is frozen but for the hole."], "members": [{"member": "a vacancy of O (built at O126), 2.0 Å into the monoclinic HfO₂(010) from the electrode's outer plane at interface 1: O147, 2.5 Å from the defect's centre, with bonds to four Hf", "r²SCAN": 0.12, "LAK": 0.06, "PBEsol": 0.12}, {"member": "a vacancy of O (built at O126), 2.0 Å into the monoclinic HfO₂(010) from the electrode's outer plane at interface 1: O292, 2.5 Å from the defect's centre, with bonds to two Hf and one Ti", "r²SCAN": 0.12, "LAK": 0.11, "PBEsol": 0.11}, {"member": "a vacancy of O (built at O143), 4.3 Å into the monoclinic HfO₂(010) from the electrode's outer plane at interface 1: O149, 2.3 Å from the defect's centre, with bonds to three Hf", "note": "With the defect, 6 bonds beyond the defect's own atoms have formed or broken, so the changes include a rearrangement of the stack.", "r²SCAN": -0.04, "LAK": -0.04, "PBEsol": -0.04}, {"member": "a vacancy of O (built at O143), 4.3 Å into the monoclinic HfO₂(010) from the electrode's outer plane at interface 1: O291, 5.2 Å from the defect's centre, with bonds to two Hf and one Ti", "note": "With the defect, 6 bonds beyond the defect's own atoms have formed or broken, so the changes include a rearrangement of the stack.", "r²SCAN": 0.4, "LAK": 0.4, "PBEsol": 0.4}, {"member": "a vacancy of O (built at O268), 4.3 Å into the monoclinic HfO₂(010) from the electrode's outer plane at interface 2: O258, 2.3 Å from the defect's centre, with bonds to three Hf", "note": "With the defect, 6 bonds beyond the defect's own atoms have formed or broken, so the changes include a rearrangement of the stack.", "r²SCAN": -0.03, "LAK": -0.04, "PBEsol": -0.04}, {"member": "a vacancy of O (built at O268), 4.3 Å into the monoclinic HfO₂(010) from the electrode's outer plane at interface 2: O287, 5.2 Å from the defect's centre, with bonds to two Hf and one Ti", "note": "With the defect, 6 bonds beyond the defect's own atoms have formed or broken, so the changes include a rearrangement of the stack.", "r²SCAN": 0.4, "LAK": 0.4, "PBEsol": 0.39}, {"member": "a vacancy of O (built at O293), 2.0 Å into the monoclinic HfO₂(010) from the electrode's outer plane at interface 2: O263, 0.1 Å from the defect's centre, with bonds to two Hf and one Ti", "note": "With the defect, the defect has rebonded, and left the site at which it was built; O263 lies 2.6 Å from its own site in the clean stack; O263 has moved onto the site of O293; 13 bonds beyond the defect's own atoms have formed or broken, so the changes include a rearrangement of the stack.", "r²SCAN": -0.45, "LAK": -0.43, "PBEsol": -0.46}, {"member": "a vacancy of O (built at O293), 2.0 Å into the monoclinic HfO₂(010) from the electrode's outer plane at interface 2: O295, 2.8 Å from the defect's centre, with bonds to three Hf and one Ti", "note": "With the defect, the defect has rebonded, and left the site at which it was built; O263 lies 2.6 Å from its own site in the clean stack; O263 has moved onto the site of O293; 13 bonds beyond the defect's own atoms have formed or broken, so the changes include a rearrangement of the stack.", "r²SCAN": 0.34, "LAK": 0.34, "PBEsol": 0.33}], "agreement": {"margin": 0.1, "all methods": {"on_each_member's_sign": {"agree": 5, "disagree": 0, "too_close_to_tell": 3}, "on_each_pair's_order": {"agree": 21, "disagree": 0, "too_close_to_tell": 7}}, "LAK against r²SCAN": {"on_each_member's_sign": {"agree": 5, "disagree": 0, "too_close_to_tell": 3}, "on_each_pair's_order": {"agree": 21, "disagree": 0, "too_close_to_tell": 7}, "mean_difference": -0.0075, "mean_absolute_difference_as_percent_of_the_mean_size": 5.3, "mean_absolute_difference_in_changes_between_members_as_percent_of_their_mean_size": 6.9}, "PBEsol against r²SCAN": {"on_each_member's_sign": {"agree": 6, "disagree": 0, "too_close_to_tell": 2}, "on_each_pair's_order": {"agree": 23, "disagree": 0, "too_close_to_tell": 5}, "mean_difference": -0.00625, "mean_absolute_difference_as_percent_of_the_mean_size": 2.6, "mean_absolute_difference_in_changes_between_members_as_percent_of_their_mean_size": 1.6}}}, {"quantity": "the change that the defect makes in an atom's Ti 2p binding energy, in eV", "methods_and_checks": ["XPS binding energies by ΔSCF in VASP 6.6.1, with plane waves to 420 eV and PAW potentials, in the meta-GGA r²SCAN, the meta-GGA LAK and the GGA PBEsol, each self-consistent. A binding energy is the total energy with one core electron taken from one atom, less the ground state's, with the atoms held. The valence electrons relax about the hole. The hole is spherical and has no spin, and the other core electrons are frozen, so there are no multiplets, spin–orbit splittings, satellites or widths. The structures were relaxed beforehand in our DFT code's r²SCAN. The runs have the one k-point (¼, ¼, 0), 0.2 eV of Gaussian smearing and no spin. The electron goes to the Fermi level, so the cell stays neutral. The hole's periodic images are removed by this study's own model of a Gaussian charge between grounded plates, with the oxide's calculated optical permittivity. The metal's electrons screen the hole, partly on its own atom, whose gain is counted in the bands within about 1 eV of the Fermi level. Holes are made only in the metal and within about 5.5 Å of it, since in so small a cell a further one and its images can pull the oxide's conduction band down to the Fermi level. The defect has the lowest form that a search found near its site, from starts that were built by rule or proposed by learned potentials. It's named as it was built, and its bonds show what it became. Only a few of the added and near atoms have a hole. Most near ones were picked for a bond to an added atom or for the largest change of their potential in our DFT code, so they aren't typical. The Fermi level sets its charge. Its own images are removed by that model too, with the static permittivity and a charge that is fitted to the far atoms' levels. Each binding energy is calculated as a difference from the same line in a gas, and put on an absolute scale by the measured Ti 2p₃/₂ at 465.4 eV in TiCl₄ (as given in Kahk, Faraday Discuss., 236, 364, 2022). A shift uses no measured value. Against measurements, this study's HSE06 values (r²SCAN's at metals) were off on average by 0.32 eV (28.4%) in 55 shifts of atoms at interfaces or defects (with the right sign in 50 of the 51 of 0.3 eV or more), 0.33 eV (12.1%) in 16 shifts between layers (with the right sign in 16 of the 16 of 0.3 eV or more) and 0.42 eV (42% of a typical shift of 1 eV) in 38 lines counted from another element's or from a metal's Fermi level. Our marks are 25% with nine right signs in ten for each of the first two groups, and 0.5 eV for the third. By those, the first misses. Without GeO₂'s values, whose miss led us to change Ge's PAW file, the first group was 0.29 eV (26.6%) off, and the first misses. 49 more measured values have no calculated one. A measured peak's assignment to a bonding is itself often inferred, and some were measured on another shell, as Ga's and Ge's 3d. As a test of the frozen core, HSE06's shifts between gas molecules were set against all-electron ΔSCF in PySCF: Ti 2p was, in one shift, 0.29 eV (7%) too large. Each value is one atom's, in one small model, and atoms of one bonding differ by a few tenths of an eV in a glass. The core is frozen but for the hole."], "members": [{"member": "a vacancy of O (built at O126), 2.0 Å into the monoclinic HfO₂(010) from the electrode's outer plane at interface 1: Ti115, 2.3 Å from the defect's centre, with bonds to five N", "r²SCAN": -0.59, "LAK": -0.62, "PBEsol": -0.53}, {"member": "a vacancy of O (built at O293), 2.0 Å into the monoclinic HfO₂(010) from the electrode's outer plane at interface 2: Ti17, 2.0 Å from the defect's centre, with bonds to five N and one O", "note": "With the defect, the defect has rebonded, and left the site at which it was built; O263 lies 2.6 Å from its own site in the clean stack; O263 has moved onto the site of O293; 13 bonds beyond the defect's own atoms have formed or broken, so the changes include a rearrangement of the stack.", "r²SCAN": -0.2, "LAK": -0.21, "PBEsol": -0.18}], "agreement": {"margin": 0.1, "all methods": {"on_each_member's_sign": {"agree": 2, "disagree": 0}, "on_each_pair's_order": {"agree": 1, "disagree": 0}}, "LAK against r²SCAN": {"on_each_member's_sign": {"agree": 2, "disagree": 0}, "on_each_pair's_order": {"agree": 1, "disagree": 0}, "mean_difference": -0.02, "mean_absolute_difference_as_percent_of_the_mean_size": 5.1, "mean_absolute_difference_in_changes_between_members_as_percent_of_their_mean_size": 5.1}, "PBEsol against r²SCAN": {"on_each_member's_sign": {"agree": 2, "disagree": 0}, "on_each_pair's_order": {"agree": 1, "disagree": 0}, "mean_difference": 0.04, "mean_absolute_difference_as_percent_of_the_mean_size": 10.1, "mean_absolute_difference_in_changes_between_members_as_percent_of_their_mean_size": 10.3}}}]}